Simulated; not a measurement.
{"formula": "Hf3ZrO8", "space_group": "P1", "property": "Seebeck coefficient against doping and temperature", "of": {"carriers": "holes"}, "method": {"name": "Boltzmann equation at a constant relaxation time, on HSE06's bands with spin–orbit coupling, as our own script fitted them to its levels and r²SCAN's", "program": "The DFT code and BoltzTraP2 26.3.1"}, "notes": ["BoltzTraP2 interpolated the bands from 433 k-points that symmetry leaves distinct, and misses further points near the edges by about 1 meV.", "Each mass is that of one parabolic band with as many holes and the same conductivity or Seebeck coefficient.", "The values without an axis are for grains of all orientations side by side. In so low a symmetry the axes are the conductivity's principal ones, which are found anew at each doping and temperature.", "While one sign of carrier conducts, the coefficient depends on how the relaxation time changes with energy, and not on its length. The second set of values has scattering in proportion to the density of states, which in doped crystals missed measurements by more, nearly always falling short, and sometimes had the wrong sign.", "Doping only moves the Fermi level in the static crystal's bands, which is crude at 10²¹ per cm³. Phonon drag and polarons are left out, and whether the crystal can be so doped or so heated isn't calculated.", "The remaining notes are on the crystal's structure and ground state.", "The gap in r²SCAN is typically 20 to 30% too narrow, by our tests."], "caution": "Some of these results are doubtful; see the notes after them.", "structure": {"cell": {"a": 5.041, "b": 5.069, "c": 5.256, "alpha": 90.09, "beta": 90.01, "gamma": 90.15}, "sites": [["Hf", "1a", 0, 0, 0], ["Hf", "1a", 0, 0.5007, 0.4353], ["Hf", "1a", 0.5346, 0.5004, 0.9356], ["Zr", "1a", 0.5329, 0.0008, 0.4989], ["O", "1a", 0.1954, 0.1417, 0.3358], ["O", "1a", 0.2008, 0.6429, 0.1035], ["O", "1a", 0.3369, 0.1406, 0.8374], ["O", "1a", 0.3373, 0.6371, 0.6027], ["O", "1a", 0.7301, 0.2514, 0.1981], ["O", "1a", 0.7312, 0.7498, 0.2353], ["O", "1a", 0.8069, 0.2504, 0.7001], ["O", "1a", 0.8076, 0.7491, 0.7367]], "relaxed_in": "r²SCAN", "starting_structure": "an ordered model of a disordered alloy, made by putting other elements into a structure from the Materials Project or the Crystallography Open Database and relaxing it with the learned potential PET-OMat"}, "values": {"net_doping_per_cm3": [1e+18, 1e+19, 1e+20, 1e+21], "seebeck_coefficient_microvolt_per_K": {"300 K": [625, 428, 242, 113], "600 K": [760, 562, 367, 193], "900 K": [828, 629, 432, 243]}, "seebeck_coefficient_with_scattering_by_density_of_states_microvolt_per_K": {"300 K": [537, 340, 153, 33], "600 K": [653, 455, 261, 98], "900 K": [729, 530, 334, 154]}, "seebeck_coefficient_by_axis_microvolt_per_K": {"best conducting": {"300 K": [630, 434, 248, 120], "600 K": [767, 569, 374, 198], "900 K": [826, 628, 431, 240]}, "second": {"300 K": [618, 421, 235, 103], "600 K": [738, 540, 345, 167], "900 K": [802, 604, 407, 218]}, "third": {"300 K": [609, 412, 223, 87], "600 K": [767, 569, 376, 223], "900 K": [883, 685, 489, 309]}}, "conductivity_over_relaxation_time_1e18_per_ohm_m_s": {"300 K": [0.013, 0.13, 1.3, 10], "600 K": [0.01, 0.1, 1.0, 9.1], "900 K": [0.0085, 0.084, 0.84, 7.9]}, "conductivity_over_relaxation_time_by_axis_1e18_per_ohm_m_s": {"best conducting": {"300 K": [0.025, 0.25, 2.4, 21], "600 K": [0.02, 0.2, 2.0, 19], "900 K": [0.017, 0.17, 1.7, 16]}, "second": {"300 K": [0.011, 0.11, 1.1, 8.1], "600 K": [0.0076, 0.076, 0.75, 6.3], "900 K": [0.0056, 0.056, 0.55, 5.0]}, "third": {"300 K": [0.0044, 0.044, 0.42, 2.7], "600 K": [0.003, 0.03, 0.29, 2.5], "900 K": [0.0029, 0.029, 0.29, 2.8]}}, "fermi_level_below_the_valence_band_top_eV": {"300 K": [-0.12, -0.06, 0.01, 0.1], "600 K": [-0.31, -0.19, -0.07, 0.07], "900 K": [-0.54, -0.36, -0.18, 0.01]}, "conductivity_mass_in_electron_masses": {"300 K": [2.1, 2.1, 2.2, 2.7], "600 K": [2.7, 2.7, 2.8, 3.1], "900 K": [3.3, 3.3, 3.4, 3.6]}, "seebeck_mass_in_electron_masses": {"300 K": [2.8, 2.8, 3.0, 4.2], "600 K": [3.9, 4.0, 4.0, 4.5], "900 K": [4.4, 4.4, 4.5, 4.6]}, "highest_power_factor_over_relaxation_time_1e10_W_per_m_K2_s": {"300 K": 13, "600 K": 34, "900 K": 47}, "doping_at_that_power_factor_per_cm3": {"300 K": 1e+21, "600 K": 1e+21, "900 K": 1e+21}, "seebeck_coefficient_at_that_power_factor_microvolt_per_K": {"300 K": 113, "600 K": 193, "900 K": 243}, "gap_of_these_bands_eV": 5.76}, "ground_state": {"method": "r²SCAN", "program": "dft", "energy_above_hull_meV_per_atom": 20, "magnetic_order": "none"}, "notes_on_the_results": {"notes": ["The bands are r²SCAN's, corrected by a fit to HSE06's own levels at 49 k-points. Near the edges the fit misses a point that is left out of it by about 3 meV, on average.", "The bands have a gap of 5.76 eV, against a gap of 4.63 eV in r²SCAN with spin–orbit coupling.", "Within 0.3 eV of their top, the valence bands have maxima at Γ (one valley), at Γ (one valley, 0.06 eV lower) and at Γ (one valley, 0.21 eV lower).", "The highest power factor is sought among the dopings of 10¹⁷ to 10²¹ per cm³ that give the coefficient the carriers' own sign, and leave the Fermi level within 0.5 eV of the gap. At 300, 600 and 900 K it is still rising at one of those limits."], "on_the_method": {"known_error": "In our only tests with gaps over 1 eV in r²SCAN, on three oxides and TiCoSb, whose gaps reach 2.2 eV, it fell short of all 14 measured coefficients, typically by a third."}}, "run_times": {"this_property": ["r²SCAN+SOC single point with band energies, 8 runs (12 atoms, 90 k-points): from 17 s (bands at 19 k-points) to 44 s (bands at 74 k-points) on 16 vCPUs (AMD EPYC), summing to 4.2 min.", "Gaussian-process model of a hybrid's correction to the bands, 3 runs: 4 s each on 4 vCPUs (AMD EPYC), summing to 12 s.", "HSE06+SOC single point with band energies, 2 runs (12 atoms, 36 k-points, light settings): 1.7 min (bands at 12 k-points) and 2.4 min (bands at 18 k-points) on 16 vCPUs (AMD EPYC).", "BoltzTraP2, band interpolation and Boltzmann transport (12 atoms, 24 bands, 433 irreducible k-points): 17 s on 4 vCPUs (AMD EPYC).", "BoltzTraP2, band interpolation and search for valleys (12 atoms, 24 bands, 433 irreducible k-points): 8 s on 4 vCPUs (AMD EPYC).", "Together these used 2.3 vCPU-hours."]}}